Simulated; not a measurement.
{"formula": "CrFeB2", "space_group": "Pmc2_1", "property": "electric field gradients and quadrupole couplings", "method": {"name": "r²SCAN", "program": "dft", "known_error": "In our tests on 74 crystals, none a known magnet or with a U, 83 quadrupole couplings lay typically 10% from the measured ones, but small ones can be far off, and in four salts with nearly degenerate d orbitals Fe's Mössbauer splittings were mostly 1.6 to 3 times too large."}, "notes": ["The gradients are for atoms at rest. Vzz is the tensor's principal value of largest size. A coupling is the size of eQVzz/h, for the isotope's tabulated quadrupole moment Q (Stone, IAEA, INDC(NDS)-0833, 2021). A site's number counts its element's sites in the structure's order.", "The gradients are those of the magnetic state, whose order, uneven filling of the orbitals or slight distortion can give a site a gradient or an asymmetry that the structure's symmetry forbids. Where it makes a site's atoms differ, the largest is given. An NQR line leaves out the hyperfine field of that order, which would split it.", "The remaining notes are on the crystal's structure and ground state.", "The crystal lies 13 meV per atom above another structure of this formula, one from Alexandria in space group Amm2.", "r²SCAN puts the magnetic metals Cr, Fe and Co too low in energy beside many of their compounds, so one that has been made can seem unstable, most of all where that element is among its competing phases.", "r²SCAN can give a metal moments that are too large, or that the real one lacks, and can choose the wrong order."], "caution": "Some of these results are doubtful; see the notes after them.", "values": {"sites": {"Cr": {"Vzz_1e21_V_per_m2": -1.36, "asymmetry": 0.74, "isotope": "53Cr", "quadrupole_coupling_size_MHz": 4.95, "highest_NQR_line_MHz": 2.69}, "Fe": {"Vzz_1e21_V_per_m2": 2.43, "asymmetry": 0.3}, "B1": {"Vzz_1e21_V_per_m2": -0.27, "asymmetry": 0.15, "Vzz_axis": "along b", "isotope": "11B", "quadrupole_coupling_size_MHz": 0.262, "highest_NQR_line_MHz": 0.132}, "B2": {"Vzz_1e21_V_per_m2": 0.4, "asymmetry": 0.3, "Vzz_axis": "at 56° to its shortest bond (to B)", "isotope": "11B", "quadrupole_coupling_size_MHz": 0.396, "highest_NQR_line_MHz": 0.201}}}, "structure": {"cell": {"a": 2.952, "b": 4.126, "c": 5.481}, "sites": [["Cr", "2a", 0, 0.1251, 0], ["Fe", "2b", 0.5, 0.3714, 0.3499], ["B", "2a", 0, 0.3652, 0.6418], ["B", "2b", 0.5, 0.1382, 0.7091]], "relaxed_in": "r²SCAN", "starting_structure": "a calculated one from the Materials Project"}, "ground_state": {"method": "r²SCAN", "program": "dft", "energy_above_hull_meV_per_atom": 13, "magnetic_order": "ferromagnetic"}, "notes_on_the_results": {"notes": ["By Löwdin's projections, B1's p orbital along the axis of Vzz holds 0.96 electrons, and the two across it 0.89 each on average; B2's p orbital along the axis of Vzz holds 0.90 electrons, and the two across it 0.91 each on average. These counts move charge from anions to cations, so they compare only between sites with like neighbours, and to about 0.03 electron. In our tests an imbalance of under 0.2 electron followed the gradient poorly.", "At Cr and Fe, a coarser mesh of k-points may change the gradient by up to a quarter, or by 0.04 × 10²¹ V/m² where it is small."]}, "run_times": {"this_property": ["r²SCAN single point with electric field gradients, 2 runs (8 atoms, spin-polarised): 1.9 min (2,640 k-points) and 2.9 min (5,852 k-points) on 16 vCPUs (Intel Xeon).", "r²SCAN single point (8 atoms, 1,274 k-points, spin-polarised): 62 s on 16 vCPUs (Intel Xeon).", "Together these used 94 vCPU-minutes."]}}